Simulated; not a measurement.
{"series": "Selective deposition: a layer of ethanedithiol [1,2-ethanedithiol] on each surface", "what_changes": "the surface", "about": "These values are gathered from the members' own records, and the series may have further members that aren't given here. A pair of members is compared in the methods that have both. The methods disagree on it if two put it in opposite orders, each by more than any stated margin, and it's otherwise too close to tell if one is within that margin. Signs are counted likewise. A percentage is null where the mean size is within the margin. Agreement between methods doesn't show that they're right.", "quantities": [{"quantity": "the energy of adding the first molecule, in eV", "methods_and_checks": [{"for": ["amorphous Al₂O₃ with 7.2 OH per nm²", "amorphous HfO₂ with 6.7 OH per nm²", "amorphous SiO₂ with 4.1 OH per nm²", "amorphous Si₃N₄ with 4.3 NH₂ and 4.3 NH per nm²"], "about": "Plane-wave PAW DFT on slabs in the DFT code, with no zero-point terms. Learned potentials proposed the packings, r²SCAN+rVV10 relaxed them, and any other method is a single point on those. Each energy is that of its own equation, and the full layer is by our own criterion. A lower packing may exist. This method's transition states missed our check against measurements: r²SCAN+rVV10 put 18 of 19, mostly of small molecules on silicon and metals, lower against the gas than experiments do, and was off by 0.38 eV on average (76% of their mean size, or 3.7 decades in a rate at 250 °C), and rev-vdW-DF2 by 0.30 eV (59%). A second check judged r²SCAN+rVV10's mean errors by pass marks that we fixed beforehand. Its measurements are mostly of small molecules, and its desorptions mostly of weakly bound ones, near 200 K. The 55 free-energy barriers to desorption from metals were 22% off, mostly too high, which passes, but is no better than guessing one value for all (rev-vdW-DF2 was 30% off, mostly too low, and misses). Without Au and Ag r²SCAN+rVV10's error is 32%, which would miss. The 31 on bare oxides and graphite were 18% off, which passes (rev-vdW-DF2 was 29% off, and misses). The 20 prefactors of desorption were 1.5 decades off, mostly too high, which only just passes, but is no better than guessing one value for all. The 16 free-energy barriers to a first reaction on metals were 26% off, mostly too low, which misses (rev-vdW-DF2 was 26% off, mostly too low, and misses). The 14 free-energy barriers to a layer's decomposition on metals were 51% off, mostly too high, which misses, and is no better than guessing one value for all (rev-vdW-DF2 was 50% off, and misses). The worst was four times too high, in a perfect layer that left its fragments no free site, and 3 more layers gave no value. The 10 chances that a precursor reacts at a collision were 4.2 decades off, too high in 8, which misses, and is no better than guessing one value for all (rev-vdW-DF2 was 4.0 decades off, too high in 8, and misses). About half of those references are our estimates from the dose that saturates a face, whereas the calculation is for its best site. The 12 chances that H₂ or CH₄ reacts at a collision with a metal were 1.6 decades off, too high in 12, which passes (rev-vdW-DF2 was 1.0 decades off, too high in 10, and passes). The 43 full layers' densities were 27% off, which misses. On metals the outcome was right for 42 of 43 molecules that react on heating, and 18 of 27 that leave whole, which misses. Another 5 of its slowest cases hadn't ended. No rate was checked for a precursor of Mo, Ru or Hf, on a native oxide, or for any precursor on a layer. These are calculated steps on ideal slabs, and no forecast of whether or where a film grows, even where the methods agree. A rule that we built on such steps called 22 of 50 published cases of selective deposition rightly (44%), where always saying “no selectivity” gets 25."}, {"for": ["bare Cu(111)", "bare Mo(110)", "bare Ru(0001)", "bare TiN(100)", "bare W(110)"], "about": "Plane-wave PAW DFT on slabs in the DFT code, with no zero-point terms. Learned potentials proposed the packings, r²SCAN+rVV10 relaxed them, and any other method is a single point on those. Each energy is that of its own equation, and the full layer is by our own criterion. A lower packing may exist. This method's transition states missed our check against measurements: r²SCAN+rVV10 put 18 of 19, mostly of small molecules on silicon and metals, lower against the gas than experiments do, and was off by 0.38 eV on average (76% of their mean size, or 3.7 decades in a rate at 250 °C), and rev-vdW-DF2 by 0.30 eV (59%). A second check judged r²SCAN+rVV10's mean errors by pass marks that we fixed beforehand. Its measurements are mostly of small molecules, and its desorptions mostly of weakly bound ones, near 200 K. The 55 free-energy barriers to desorption from metals were 22% off, mostly too high, which passes, but is no better than guessing one value for all (rev-vdW-DF2 was 30% off, mostly too low, and misses). Without Au and Ag r²SCAN+rVV10's error is 32%, which would miss. The 31 on bare oxides and graphite were 18% off, which passes (rev-vdW-DF2 was 29% off, and misses). The 20 prefactors of desorption were 1.5 decades off, mostly too high, which only just passes, but is no better than guessing one value for all. The 16 free-energy barriers to a first reaction on metals were 26% off, mostly too low, which misses (rev-vdW-DF2 was 26% off, mostly too low, and misses). The 14 free-energy barriers to a layer's decomposition on metals were 51% off, mostly too high, which misses, and is no better than guessing one value for all (rev-vdW-DF2 was 50% off, and misses). The worst was four times too high, in a perfect layer that left its fragments no free site, and 3 more layers gave no value. The 10 chances that a precursor reacts at a collision were 4.2 decades off, too high in 8, which misses, and is no better than guessing one value for all (rev-vdW-DF2 was 4.0 decades off, too high in 8, and misses). About half of those references are our estimates from the dose that saturates a face, whereas the calculation is for its best site. The 12 chances that H₂ or CH₄ reacts at a collision with a metal were 1.6 decades off, too high in 12, which passes (rev-vdW-DF2 was 1.0 decades off, too high in 10, and passes). The 43 full layers' densities were 27% off, which misses. On metals the outcome was right for 42 of 43 molecules that react on heating, and 18 of 27 that leave whole, which misses. Another 5 of its slowest cases hadn't ended. No rate was checked for a precursor of Mo, Ru or Hf, on a native oxide, or for any precursor on a layer. The agreement is also counted without RPBE, for lack of a dispersion term. These are calculated steps on ideal slabs, and no forecast of whether or where a film grows, even where the methods agree. A rule that we built on such steps called 22 of 50 published cases of selective deposition rightly (44%), where always saying “no selectivity” gets 25."}], "members": [{"member": "amorphous Al₂O₃ with 7.2 OH per nm²", "note": "ethanedithiol + OH* → C₂H₅S₂* + H₂O, up to 2.7 per nm². Its own record lists a doubt.", "r²SCAN+rVV10": -0.2, "rev-vdW-DF2": -0.15, "optB88-vdW": -0.22, "HSE06-D3(BJ)": -0.39, "ωB97M-V": -0.22}, {"member": "amorphous HfO₂ with 6.7 OH per nm²", "note": "ethanedithiol + OH* → C₂H₅S₂* + H₂O, up to 3.3 per nm². Its own record lists a doubt.", "r²SCAN+rVV10": -0.24, "rev-vdW-DF2": -0.18, "optB88-vdW": -0.26, "HSE06-D3(BJ)": -0.46, "ωB97M-V": -0.26}, {"member": "amorphous SiO₂ with 4.1 OH per nm²", "note": "ethanedithiol → C₂H₅S₂* + H*, up to 3.4 per nm². Each opens a bond of the face's. Its own record lists a doubt.", "r²SCAN+rVV10": -1.3, "rev-vdW-DF2": -1.18, "optB88-vdW": -1.33, "HSE06-D3(BJ)": -1.42, "ωB97M-V": -1.28}, {"member": "amorphous Si₃N₄ with 4.3 NH₂ and 4.3 NH per nm²", "note": "ethanedithiol + NH₂* → C₂H₅S₂* + NH₃, up to 3.4 per nm². Its own record lists a doubt.", "r²SCAN+rVV10": -0.49, "rev-vdW-DF2": -0.49, "optB88-vdW": -0.57, "HSE06-D3(BJ)": -0.73, "ωB97M-V": -0.49}, {"member": "bare Cu(111)", "note": "ethanedithiol → C₂H₅S₂* + ½ H₂ (scission of its S–H bond), up to 6.1 per nm².", "r²SCAN+rVV10": -1.85, "rev-vdW-DF2": -1.48, "optB88-vdW": -1.5, "RPBE": -0.29}, {"member": "bare Mo(110)", "note": "ethanedithiol → C₂H₄* + 2 S* + H₂ (a reaction in which its S–C bond parts, in whose relaxed product other bonds changed too (C–S parted and S–H parted)), up to 2.0 per nm². Its own record lists a doubt.", "r²SCAN+rVV10": -8.23, "rev-vdW-DF2": -7.67, "optB88-vdW": -7.5, "RPBE": -6.19}, {"member": "bare Ru(0001)", "note": "ethanedithiol → C₂H₅S₂* + ½ H₂ (scission of its S–H bond), up to 3.2 per nm².", "r²SCAN+rVV10": -3.82, "rev-vdW-DF2": -3.45, "optB88-vdW": -3.25, "RPBE": -2.01}, {"member": "bare TiN(100)", "note": "ethanedithiol → C₂H₅S₂* + ½ H₂ (scission of its S–H bond on the face's metal atoms), up to 3.4 per nm². Its own record lists a doubt.", "r²SCAN+rVV10": -2.02, "rev-vdW-DF2": -1.77, "optB88-vdW": -1.9, "RPBE": -0.74}, {"member": "bare W(110)", "note": "ethanedithiol → C₂H₅S₂* + ½ H₂ (a reaction in which its S–H bond parts), up to 3.4 per nm². Its own record lists a doubt.", "r²SCAN+rVV10": -3.91, "rev-vdW-DF2": -3.56, "optB88-vdW": -3.42, "RPBE": -2.27}], "agreement": {"margin": 0.03, "all methods but RPBE": {"on_each_member's_sign": {"agree": 9, "disagree": 0}, "on_each_pair's_order": {"agree": 35, "disagree": 0, "too_close_to_tell": 1}}, "all methods": {"on_each_member's_sign": {"agree": 9, "disagree": 0}, "on_each_pair's_order": {"agree": 35, "disagree": 0, "too_close_to_tell": 1}}, "rev-vdW-DF2 against r²SCAN+rVV10": {"on_each_member's_sign": {"agree": 9, "disagree": 0}, "on_each_pair's_order": {"agree": 35, "disagree": 0, "too_close_to_tell": 1}, "mean_difference": 0.237, "mean_absolute_difference_as_percent_of_the_mean_size": 9.7, "mean_absolute_difference_in_changes_between_members_as_percent_of_their_mean_size": 8.0}, "optB88-vdW against r²SCAN+rVV10": {"on_each_member's_sign": {"agree": 9, "disagree": 0}, "on_each_pair's_order": {"agree": 36, "disagree": 0}, "mean_difference": 0.234, "mean_absolute_difference_as_percent_of_the_mean_size": 10.9, "mean_absolute_difference_in_changes_between_members_as_percent_of_their_mean_size": 12.7}, "HSE06-D3(BJ) against r²SCAN+rVV10": {"on_each_member's_sign": {"agree": 4, "disagree": 0}, "on_each_pair's_order": {"agree": 6, "disagree": 0}, "mean_difference": -0.192, "mean_absolute_difference_as_percent_of_the_mean_size": 34.5, "mean_absolute_difference_in_changes_between_members_as_percent_of_their_mean_size": 11.0}, "ωB97M-V against r²SCAN+rVV10": {"on_each_member's_sign": {"agree": 4, "disagree": 0}, "on_each_pair's_order": {"agree": 6, "disagree": 0}, "mean_difference": -0.005, "mean_absolute_difference_as_percent_of_the_mean_size": 2.7, "mean_absolute_difference_in_changes_between_members_as_percent_of_their_mean_size": 3.9}, "RPBE against r²SCAN+rVV10": {"on_each_member's_sign": {"agree": 5, "disagree": 0}, "on_each_pair's_order": {"agree": 10, "disagree": 0}, "mean_difference": 1.67, "mean_absolute_difference_as_percent_of_the_mean_size": 42.0, "mean_absolute_difference_in_changes_between_members_as_percent_of_their_mean_size": 12.1}}}, {"quantity": "the mean energy of adding a molecule, up to the full layer, in eV", "methods_and_checks": [{"for": ["amorphous Al₂O₃ with 7.2 OH per nm²", "amorphous HfO₂ with 6.7 OH per nm²", "amorphous SiO₂ with 4.1 OH per nm²", "amorphous Si₃N₄ with 4.3 NH₂ and 4.3 NH per nm²"], "about": "Plane-wave PAW DFT on slabs in the DFT code, with no zero-point terms. Learned potentials proposed the packings, r²SCAN+rVV10 relaxed them, and any other method is a single point on those. Each energy is that of its own equation, and the full layer is by our own criterion. A lower packing may exist. This method's transition states missed our check against measurements: r²SCAN+rVV10 put 18 of 19, mostly of small molecules on silicon and metals, lower against the gas than experiments do, and was off by 0.38 eV on average (76% of their mean size, or 3.7 decades in a rate at 250 °C), and rev-vdW-DF2 by 0.30 eV (59%). A second check judged r²SCAN+rVV10's mean errors by pass marks that we fixed beforehand. Its measurements are mostly of small molecules, and its desorptions mostly of weakly bound ones, near 200 K. The 55 free-energy barriers to desorption from metals were 22% off, mostly too high, which passes, but is no better than guessing one value for all (rev-vdW-DF2 was 30% off, mostly too low, and misses). Without Au and Ag r²SCAN+rVV10's error is 32%, which would miss. The 31 on bare oxides and graphite were 18% off, which passes (rev-vdW-DF2 was 29% off, and misses). The 20 prefactors of desorption were 1.5 decades off, mostly too high, which only just passes, but is no better than guessing one value for all. The 16 free-energy barriers to a first reaction on metals were 26% off, mostly too low, which misses (rev-vdW-DF2 was 26% off, mostly too low, and misses). The 14 free-energy barriers to a layer's decomposition on metals were 51% off, mostly too high, which misses, and is no better than guessing one value for all (rev-vdW-DF2 was 50% off, and misses). The worst was four times too high, in a perfect layer that left its fragments no free site, and 3 more layers gave no value. The 10 chances that a precursor reacts at a collision were 4.2 decades off, too high in 8, which misses, and is no better than guessing one value for all (rev-vdW-DF2 was 4.0 decades off, too high in 8, and misses). About half of those references are our estimates from the dose that saturates a face, whereas the calculation is for its best site. The 12 chances that H₂ or CH₄ reacts at a collision with a metal were 1.6 decades off, too high in 12, which passes (rev-vdW-DF2 was 1.0 decades off, too high in 10, and passes). The 43 full layers' densities were 27% off, which misses. On metals the outcome was right for 42 of 43 molecules that react on heating, and 18 of 27 that leave whole, which misses. Another 5 of its slowest cases hadn't ended. No rate was checked for a precursor of Mo, Ru or Hf, on a native oxide, or for any precursor on a layer. These are calculated steps on ideal slabs, and no forecast of whether or where a film grows, even where the methods agree. A rule that we built on such steps called 22 of 50 published cases of selective deposition rightly (44%), where always saying “no selectivity” gets 25."}, {"for": ["bare Cu(111)", "bare Mo(110)", "bare Ru(0001)", "bare TiN(100)", "bare W(110)"], "about": "Plane-wave PAW DFT on slabs in the DFT code, with no zero-point terms. Learned potentials proposed the packings, r²SCAN+rVV10 relaxed them, and any other method is a single point on those. Each energy is that of its own equation, and the full layer is by our own criterion. A lower packing may exist. This method's transition states missed our check against measurements: r²SCAN+rVV10 put 18 of 19, mostly of small molecules on silicon and metals, lower against the gas than experiments do, and was off by 0.38 eV on average (76% of their mean size, or 3.7 decades in a rate at 250 °C), and rev-vdW-DF2 by 0.30 eV (59%). A second check judged r²SCAN+rVV10's mean errors by pass marks that we fixed beforehand. Its measurements are mostly of small molecules, and its desorptions mostly of weakly bound ones, near 200 K. The 55 free-energy barriers to desorption from metals were 22% off, mostly too high, which passes, but is no better than guessing one value for all (rev-vdW-DF2 was 30% off, mostly too low, and misses). Without Au and Ag r²SCAN+rVV10's error is 32%, which would miss. The 31 on bare oxides and graphite were 18% off, which passes (rev-vdW-DF2 was 29% off, and misses). The 20 prefactors of desorption were 1.5 decades off, mostly too high, which only just passes, but is no better than guessing one value for all. The 16 free-energy barriers to a first reaction on metals were 26% off, mostly too low, which misses (rev-vdW-DF2 was 26% off, mostly too low, and misses). The 14 free-energy barriers to a layer's decomposition on metals were 51% off, mostly too high, which misses, and is no better than guessing one value for all (rev-vdW-DF2 was 50% off, and misses). The worst was four times too high, in a perfect layer that left its fragments no free site, and 3 more layers gave no value. The 10 chances that a precursor reacts at a collision were 4.2 decades off, too high in 8, which misses, and is no better than guessing one value for all (rev-vdW-DF2 was 4.0 decades off, too high in 8, and misses). About half of those references are our estimates from the dose that saturates a face, whereas the calculation is for its best site. The 12 chances that H₂ or CH₄ reacts at a collision with a metal were 1.6 decades off, too high in 12, which passes (rev-vdW-DF2 was 1.0 decades off, too high in 10, and passes). The 43 full layers' densities were 27% off, which misses. On metals the outcome was right for 42 of 43 molecules that react on heating, and 18 of 27 that leave whole, which misses. Another 5 of its slowest cases hadn't ended. No rate was checked for a precursor of Mo, Ru or Hf, on a native oxide, or for any precursor on a layer. The agreement is also counted without RPBE, for lack of a dispersion term. These are calculated steps on ideal slabs, and no forecast of whether or where a film grows, even where the methods agree. A rule that we built on such steps called 22 of 50 published cases of selective deposition rightly (44%), where always saying “no selectivity” gets 25."}], "members": [{"member": "amorphous Al₂O₃ with 7.2 OH per nm²", "note": "ethanedithiol + OH* → C₂H₅S₂* + H₂O, up to 2.7 per nm². Its own record lists a doubt.", "r²SCAN+rVV10": -0.17, "rev-vdW-DF2": -0.17, "optB88-vdW": -0.27, "HSE06-D3(BJ)": -0.41}, {"member": "amorphous HfO₂ with 6.7 OH per nm²", "note": "ethanedithiol + OH* → C₂H₅S₂* + H₂O, up to 3.3 per nm². Its own record lists a doubt.", "r²SCAN+rVV10": -0.17, "rev-vdW-DF2": -0.14, "optB88-vdW": -0.21, "HSE06-D3(BJ)": -0.48, "ωB97M-V": -0.17}, {"member": "amorphous SiO₂ with 4.1 OH per nm²", "note": "ethanedithiol → C₂H₅S₂* + H*, up to 3.4 per nm². Each opens a bond of the face's. Its own record lists a doubt.", "r²SCAN+rVV10": -0.43, "rev-vdW-DF2": -0.43, "optB88-vdW": -0.59, "HSE06-D3(BJ)": -0.56, "ωB97M-V": -0.4}, {"member": "amorphous Si₃N₄ with 4.3 NH₂ and 4.3 NH per nm²", "note": "ethanedithiol + NH₂* → C₂H₅S₂* + NH₃, up to 3.4 per nm². Its own record lists a doubt.", "r²SCAN+rVV10": -0.34, "rev-vdW-DF2": -0.37, "optB88-vdW": -0.47, "HSE06-D3(BJ)": -0.54, "ωB97M-V": -0.39}, {"member": "bare Cu(111)", "note": "ethanedithiol → C₂H₅S₂* + ½ H₂ (scission of its S–H bond), up to 6.1 per nm².", "r²SCAN+rVV10": -1.55, "rev-vdW-DF2": -1.27, "optB88-vdW": -1.36, "RPBE": -0.06}, {"member": "bare Mo(110)", "note": "ethanedithiol → C₂H₄* + 2 S* + H₂ (a reaction in which its S–C bond parts, in whose relaxed product other bonds changed too (C–S parted and S–H parted)), up to 2.0 per nm². Its own record lists a doubt.", "r²SCAN+rVV10": -7.62, "rev-vdW-DF2": -7.13, "optB88-vdW": -6.99, "RPBE": -5.52}, {"member": "bare Ru(0001)", "note": "ethanedithiol → C₂H₅S₂* + ½ H₂ (scission of its S–H bond), up to 3.2 per nm².", "r²SCAN+rVV10": -3.44, "rev-vdW-DF2": -3.1, "optB88-vdW": -2.94, "RPBE": -1.51}, {"member": "bare TiN(100)", "note": "ethanedithiol → C₂H₅S₂* + ½ H₂ (scission of its S–H bond on the face's metal atoms), up to 3.4 per nm². Its own record lists a doubt.", "r²SCAN+rVV10": -2.1, "rev-vdW-DF2": -1.87, "optB88-vdW": -2.05, "RPBE": -0.51}, {"member": "bare W(110)", "note": "ethanedithiol → C₂H₅S₂* + ½ H₂ (a reaction in which its S–H bond parts), up to 3.4 per nm². Its own record lists a doubt.", "r²SCAN+rVV10": -3.44, "rev-vdW-DF2": -3.15, "optB88-vdW": -3.05, "RPBE": -1.64}], "agreement": {"margin": 0.03, "all methods but RPBE": {"on_each_member's_sign": {"agree": 9, "disagree": 0}, "on_each_pair's_order": {"agree": 33, "disagree": 1, "too_close_to_tell": 2}}, "all methods": {"on_each_member's_sign": {"agree": 9, "disagree": 0}, "on_each_pair's_order": {"agree": 33, "disagree": 1, "too_close_to_tell": 2}}, "rev-vdW-DF2 against r²SCAN+rVV10": {"on_each_member's_sign": {"agree": 9, "disagree": 0}, "on_each_pair's_order": {"agree": 34, "disagree": 0, "too_close_to_tell": 2}, "mean_difference": 0.181, "mean_absolute_difference_as_percent_of_the_mean_size": 8.8, "mean_absolute_difference_in_changes_between_members_as_percent_of_their_mean_size": 8.3}, "optB88-vdW against r²SCAN+rVV10": {"on_each_member's_sign": {"agree": 9, "disagree": 0}, "on_each_pair's_order": {"agree": 34, "disagree": 0, "too_close_to_tell": 2}, "mean_difference": 0.148, "mean_absolute_difference_as_percent_of_the_mean_size": 11.4, "mean_absolute_difference_in_changes_between_members_as_percent_of_their_mean_size": 13.2}, "HSE06-D3(BJ) against r²SCAN+rVV10": {"on_each_member's_sign": {"agree": 4, "disagree": 0}, "on_each_pair's_order": {"agree": 4, "disagree": 0, "too_close_to_tell": 2}, "mean_difference": -0.22, "mean_absolute_difference_as_percent_of_the_mean_size": 79.3, "mean_absolute_difference_in_changes_between_members_as_percent_of_their_mean_size": 61.1}, "ωB97M-V against r²SCAN+rVV10": {"on_each_member's_sign": {"agree": 3, "disagree": 0}, "on_each_pair's_order": {"agree": 2, "disagree": 0, "too_close_to_tell": 1}, "mean_difference": -0.00667, "mean_absolute_difference_as_percent_of_the_mean_size": 8.5, "mean_absolute_difference_in_changes_between_members_as_percent_of_their_mean_size": 30.8}, "RPBE against r²SCAN+rVV10": {"on_each_member's_sign": {"agree": 5, "disagree": 0}, "on_each_pair's_order": {"agree": 9, "disagree": 0, "too_close_to_tell": 1}, "mean_difference": 1.78, "mean_absolute_difference_as_percent_of_the_mean_size": 49.1, "mean_absolute_difference_in_changes_between_members_as_percent_of_their_mean_size": 11.6}}}]}